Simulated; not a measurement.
{"formula": "Ag2PtBr5", "space_group": "Cmcm", "property": "plasma frequency and Fermi velocity", "method": {"name": "r²SCAN+rVV10", "program": "The DFT code and BoltzTraP2 26.3.1", "known_error": "In our tests on 28 metals, its plasma frequencies missed the measured ones by 13% in the median and were mostly too high, most of all in the magnets Fe and FeSn, at 1.7 and 2.6 times the measured."}, "notes": ["BoltzTraP2 interpolated the bands from 612 irreducible k-points. The sums over the Fermi surface are at 300 K, without spin–orbit coupling. The plasma frequency is Drude's, unscreened. All electrons are taken to have one mean free path λ, which isn't calculated. Correlations that make electrons heavier are left out."], "caution": "Some of these results are doubtful; see the notes after them.", "values": {"plasma_frequency_eV": 2.68, "rms_fermi_velocity_1e5_m_per_s": 11.2, "resistivity_times_mean_free_path_1e-16_ohm_m2": 76.2, "lowest_plasma_frequency_eV": 0.18, "highest_plasma_frequency_eV": 4.64, "resistivity_times_mean_free_path_along_best_axis_1e-16_ohm_m2": 25.5, "resistivity_times_mean_free_path_along_worst_axis_1e-16_ohm_m2": null}, "structure": {"cell": {"a": 5.462, "b": 12.267, "c": 12.863}, "sites": [["Ag", "8f", 0, 0.1889, 0.0568], ["Pt", "4c", 0, 0.7934, 0.25], ["Br", "4c", 0, 0.2931, 0.25], ["Br", "8f", 0, 0.0631, 0.6175], ["Br", "8f", 0, 0.3487, 0.6124]], "relaxed_in": "r²SCAN+rVV10", "starting_structure": "a calculated one from the Alexandria database"}, "ground_state": {"method": "r²SCAN+rVV10", "program": "dft", "energy_above_hull_meV_per_atom": 53, "magnetic_order": "none"}, "notes_on_the_results": {"notes": ["The plasma frequency is 4.64 eV along a, 0.21 along c and 0.18 along b, with a root mean square of 2.68. On their own k-mesh, these sums have 0.059 states per eV and atom at the Fermi level.", "The resistivity times λ is 25.5 × 10⁻¹⁶ Ω m² along a, 12000 along c and 17000 along b, with a harmonic mean of 76.2. A product of over 999 isn't given as a value, since it is only rough, and the k-mesh's noise can make it far too low.", "A plasma frequency under 0.2 eV may be mostly the k-mesh's noise.", "Its free electrons move almost only along one direction. Such a metal often opens a gap by a Peierls distortion, which needs a larger cell or less symmetry than the relaxation allows.", "The remaining notes are on the crystal's structure and ground state.", "The crystal's relaxation moved far from the starting structure.", "In our runs, under 1% of the halogen-rich crystals that began from a measured structure were metals without moments. So the real crystal may distort, split its valences or take moments, and have a gap, though HSE06 seldom opened one in such a metal's own structure."]}, "run_times": {"this_property": ["r²SCAN+rVV10 single point with band energies, 7 runs (16 atoms, 147 k-points): from 13 s (bands at 40 k-points) to 75 s (bands at 320 k-points) on 16 vCPUs, summing to 4.8 min.", "BoltzTraP2, band interpolation and Boltzmann transport, 4 runs (16 atoms, 4 bands): from 3 s (40 irreducible k-points) to 4 s (612 irreducible k-points) on 4 vCPUs (AMD EPYC), summing to 13 s.", "Together these used 78 vCPU-minutes."]}}